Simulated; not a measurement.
{"material": "amorphous SiO₂/largely crystalline HfO₂ with an oxide layer of 75% P and 25% Pa", "family": "dipole layers between amorphous silica and largely crystalline hafnia", "design": {"dopant": "P", "codopant": "Pa", "share": 25}, "added_cations_1e14_per_cm2": {"P": 5.44, "Pa": 1.81}, "method": "Learned potentials made this structure. NEP89 quenched the two films, and PET-MAD relaxed them, and then, with every mass set to 25 u, melted the middle of the stack at 5000 K, held it at 3200 K for 4.5 ps, cooled it to 1400 K in 9 ps and then to 100 K, and relaxed it. r²SCAN at 500 eV (PAW, Γ point, dipole correction) then relaxed it for up to 12 steps, towards 0.12 eV/Å. Atoms tagged 0 stayed where the potentials put them, and those tagged 2 moved as one body. The undoped stacks' and crystalline oxides' values were calculated beforehand in the DFT code, with the same PAW files. A threshold shift is the vacuum step of a blank, which is the same stack with a layer of HfO₂, less this stack's. In trials with P alone, no chain of bonds joined the silica to the hafnia in 3 of 16 cells. The shift of such a cell is that of two separate faces with the oxide between them, and not of a bonded gate stack.", "check_against_measurements": "This method missed its check: for six elements, differences between mean shifts were 0.32 V off, where 0.25 was allowed and predicting no change gives 0.44. That supports a large change's direction, and not its size. The other quantities are unchecked. No measured shift was compared for P. No measured shift was compared for Pa.", "limits": "There is no silicon channel, gate metal or fixed charge, and the layer was put at the interface by hand. The potentials have no explicit long-range electrostatics. PET-MAD's energies favour large dipoles more than r²SCAN's do, so it probably exaggerates differences between layers. The slab's free faces can set its gap. The melt's height is fixed by an assumed volume for each oxide, which the added thickness mostly repeats.", "note": "This is one small glass. Its step scatters from glass to glass by 0.6 to 1.2 V, depending on the layer, so only the mean of many is a prediction. A state's shares are as the DFT code divides it among the atoms, and another division would give other shares.", "zero_of_the_shifts": "The blank only adds HfO₂ to HfO₂, which should shift nothing, yet its vacuum step lies 0.26 ± 0.05 V from that of the stack with no layer, for an unknown cause. So the zero of these shifts is unsure by about that much, and those from the blank were mostly more negative than the measured ones.", "threshold_shift_of_all_cells_V": {"mean": -0.594, "standard_error": 0.094, "cells": 126, "mean_from_the_stack_with_no_layer": -0.326}, "r2SCAN": {"vacuum_step_hafnia_less_silica_eV": -0.216, "slab_gap_eV": 1.595, "highest_filled_state_shares": {"Si": 0.0, "O": 0.96, "Hf": 0.04, "P": 0.0, "Pa": 0.0}, "lowest_empty_state_shares": {"Si": 0.0, "O": 0.08, "Hf": 0.0, "P": 0.0, "Pa": 0.91}, "threshold_shift_V": -1.636, "largest_force_left_eV_per_angstrom": 0.168, "dopants": {"P": {"effective_coordination_number": 3.88, "oxygen_bond_angstrom": 1.536, "share_of_its_oxygens_on_Si": 0.23, "share_of_its_oxygens_on_Hf": 0.36}, "Pa": {"effective_coordination_number": 5.39, "oxygen_bond_angstrom": 2.19, "share_of_its_oxygens_on_Si": 0.08, "share_of_its_oxygens_on_Hf": 0.5}}, "Si_O_Si_bridges": 43, "oxygens_on_one_Si": 10, "O_O_bonds": 0}, "structure_from_the_learned_potentials": {"cell_angstrom": [10.5, 10.5, 30.0], "elements": "Si Si Si O O O O O Si O O O O O O O O O Si O Si O O O Si O O O O O Si O Si O O Si Si O Si Si Si O O O Si O O O Si O O Si O Si Si O O O O O O O O Si O O O Si Si O Si Si Hf O O Hf Hf O Hf O O O O O O Hf O Hf O Hf Hf O O Hf Hf O O O O Hf O O Hf O O O O Hf Hf Hf O Hf O O O O O Hf O O O O O Hf O Hf Hf O Hf O O O Hf O Hf O O O O O Hf O O O P O P O O Pa O O O P O O O O O O O O P O Pa P O O P O O O", "tags": "1010001100100101101101001010101101011000111101100110110100011001010110001221222122211212222212121222111211211122111121211121212211112222212111211111111111111111111111111111", "positions_angstrom": [[4.413, 7.214, 10.984], [5.356, 6.507, 5.828], [4.507, 1.304, 9.555], [4.18, 5.397, 5.667], [1.628, 4.806, 5.596], [1.114, 8.47, 7.762], [3.551, 2.545, 10.177], [9.124, 1.221, 14.86], [8.049, 5.33, 6.04], [6.78, 2.412, 8.493], [1.343, 7.922, 16.344], [6.089, 2.103, 5.976], [2.906, 4.525, 7.892], [4.308, 1.175, 14.153], [0.042, 10.028, 5.964], [7.743, 3.208, 10.882], [4.147, 5.693, 10.423], [6.75, 5.894, 5.235], [2.985, 5.547, 9.205], [1.678, 1.002, 14.985], [1.043, 8.726, 6.17], [5.3, 7.99, 9.857], [2.514, 9.02, 5.611], [9.442, 9.755, 8.296], [10.318, 1.78, 9.391], [4.476, 9.098, 7.514], [3.039, 7.971, 11.344], [7.927, 3.803, 6.549], [5.38, 9.344, 13.792], [8.487, 1.21, 6.745], [9.045, 4.088, 10.51], [0.989, 1.392, 10.416], [0.017, 8.71, 8.92], [10.013, 4.57, 11.71], [3.513, 2.834, 5.955], [2.528, 1.434, 10.875], [7.35, 1.921, 9.953], [0.571, 7.324, 5.51], [4.574, 1.642, 6.328], [4.758, 7.742, 8.348], [3.833, 0.488, 17.532], [8.814, 1.179, 9.784], [3.454, 0.206, 10.252], [4.513, 10.178, 16.247], [0.358, 5.767, 5.949], [10.067, 3.353, 9.472], [0.802, 9.088, 10.313], [5.62, 6.753, 7.411], [9.351, 6.058, 8.475], [1.685, 5.256, 10.2], [8.535, 5.278, 9.602], [4.083, 9.208, 5.934], [3.539, 2.085, 17.3], [0.906, 5.385, 11.648], [9.804, 0.37, 7.168], [9.74, 7.378, 9.277], [4.896, 7.964, 5.209], [0.142, 5.61, 7.57], [4.504, 1.344, 7.932], [5.96, 1.132, 10.325], [2.413, 1.574, 12.472], [0.369, 1.413, 7.872], [4.37, 0.25, 5.51], [2.792, 1.695, 14.023], [9.456, 5.36, 5.214], [0.716, 6.949, 11.906], [3.315, 7.041, 8.515], [1.476, 8.348, 11.596], [5.228, 0.095, 14.881], [8.207, 6.273, 7.361], [3.06, 4.377, 6.268], [7.349, 2.369, 6.957], [9.732, 3.866, 18.713], [9.959, 5.19, 24.735], [6.462, 7.997, 24.79], [4.488, 3.662, 18.135], [1.212, 9.148, 24.359], [9.961, 10.44, 24.736], [8.209, 3.898, 24.364], [10.451, 10.211, 16.55], [1.211, 7.678, 22.968], [1.209, 5.154, 22.777], [2.959, 5.191, 24.73], [10.128, 6.53, 21.029], [4.316, 5.15, 16.648], [2.961, 1.315, 23.26], [2.475, 10.232, 17.966], [8.212, 9.147, 24.363], [6.457, 2.748, 24.791], [6.46, 1.311, 23.266], [1.21, 3.898, 24.358], [8.208, 2.427, 22.977], [3.013, 4.925, 18.895], [2.961, 6.564, 23.26], [6.908, 4.245, 20.268], [4.719, 10.404, 22.778], [0.421, 2.183, 18.088], [2.961, 8.001, 24.786], [4.716, 5.155, 22.779], [4.711, 3.898, 24.361], [9.917, 1.429, 21.195], [0.626, 3.677, 20.222], [1.055, 1.551, 20.09], [8.211, 7.677, 22.974], [7.522, 1.39, 12.856], [6.5, 6.384, 21.054], [8.21, 5.151, 22.78], [8.334, 7.168, 20.373], [1.319, 5.64, 20.303], [0.859, 9.053, 18.186], [4.713, 7.679, 22.972], [9.958, 1.312, 23.263], [3.022, 6.382, 21.109], [8.382, 5.332, 19.284], [6.954, 7.863, 18.812], [5.292, 3.216, 19.892], [8.21, 10.402, 22.781], [2.31, 6.155, 17.367], [6.46, 5.188, 24.737], [8.203, 2.817, 19.726], [9.522, 7.056, 14.43], [5.796, 5.421, 18.8], [1.209, 10.404, 22.776], [0.121, 1.753, 16.126], [9.964, 8.0, 24.786], [4.677, 0.202, 20.618], [4.714, 9.148, 24.361], [1.208, 2.427, 22.969], [8.329, 0.442, 20.426], [1.637, 7.369, 18.997], [6.495, 0.932, 21.099], [0.218, 10.347, 19.514], [6.462, 6.562, 23.264], [4.711, 2.429, 22.971], [9.96, 6.563, 23.262], [6.461, 10.438, 24.739], [2.962, 10.441, 24.729], [0.575, 5.285, 18.148], [2.958, 2.75, 24.784], [5.285, 7.242, 12.392], [4.616, 6.904, 20.037], [8.458, 9.043, 20.681], [9.961, 2.75, 24.788], [7.873, 10.286, 18.423], [1.701, 4.288, 14.477], [8.862, 9.168, 13.568], [8.512, 7.651, 13.393], [7.047, 7.47, 14.162], [7.388, 8.526, 16.563], [5.826, 6.621, 16.886], [1.946, 5.438, 15.416], [1.337, 9.16, 13.0], [6.329, 3.078, 17.13], [7.905, 8.824, 17.971], [2.89, 1.179, 20.918], [0.495, 3.474, 14.938], [4.61, 8.767, 20.425], [6.724, 0.662, 15.165], [1.666, 4.796, 12.998], [4.146, 7.329, 17.995], [7.405, 3.021, 14.819], [8.864, 3.203, 16.832], [7.727, 1.513, 14.286], [2.91, 3.295, 14.44], [0.21, 8.93, 14.821], [7.46, 3.608, 16.285], [4.755, 7.2, 14.884], [9.307, 8.184, 18.249], [5.577, 7.812, 13.784], [8.356, 7.091, 12.061], [4.927, 0.456, 18.698], [7.364, 5.127, 16.152]]}, "structure_after_r2SCAN": {"cell_angstrom": [10.5, 10.5, 30.0], "elements": "Si Si Si O O O O O Si O O O O O O O O O Si O Si O O O Si O O O O O Si O Si O O Si Si O Si Si Si O O O Si O O O Si O O Si O Si Si O O O O O O O O Si O O O Si Si O Si Si Hf O O Hf Hf O Hf O O O O O O Hf O Hf O Hf Hf O O Hf Hf O O O O Hf O O Hf O O O O Hf Hf Hf O Hf O O O O O Hf O O O O O Hf O Hf Hf O Hf O O O Hf O Hf O O O O O Hf O O O P O P O O Pa O O O P O O O O O O O O P O Pa P O O P O O O", "tags": "1010001100100101101101001010101101011000111101100110110100011001010110001221222122211212222212121222111211211122111121211121212211112222212111211111111111111111111111111111", "positions_angstrom": [[4.437, 7.083, 10.938], [5.356, 6.507, 5.828], [4.527, 1.27, 9.537], [4.18, 5.397, 5.667], [1.628, 4.806, 5.596], [1.114, 8.47, 7.762], [3.538, 2.474, 10.159], [9.56, 0.88, 14.458], [8.049, 5.33, 6.04], [6.78, 2.412, 8.493], [1.851, 7.567, 16.01], [6.089, 2.103, 5.976], [2.906, 4.525, 7.892], [4.804, 1.046, 13.682], [0.042, 10.028, 5.964], [7.755, 3.205, 10.884], [4.122, 5.588, 10.354], [6.75, 5.894, 5.235], [2.962, 5.555, 9.158], [2.385, 0.933, 14.937], [1.043, 8.726, 6.17], [5.333, 7.906, 9.854], [2.514, 9.02, 5.611], [9.442, 9.755, 8.296], [10.324, 1.762, 9.394], [4.476, 9.098, 7.514], [3.102, 7.899, 11.318], [7.927, 3.803, 6.549], [5.686, 9.101, 13.457], [8.487, 1.21, 6.745], [9.064, 4.081, 10.525], [0.986, 1.29, 10.394], [0.017, 8.71, 8.92], [10.04, 4.593, 11.71], [3.513, 2.834, 5.955], [2.539, 1.308, 10.786], [7.356, 1.913, 9.964], [0.571, 7.324, 5.51], [4.574, 1.642, 6.328], [4.758, 7.742, 8.348], [4.343, 0.263, 17.201], [8.812, 1.184, 9.73], [3.475, 0.117, 10.12], [4.822, 10.037, 15.804], [0.358, 5.767, 5.949], [10.13, 3.332, 9.538], [0.835, 9.002, 10.324], [5.62, 6.753, 7.411], [9.351, 6.058, 8.475], [1.603, 5.381, 10.068], [8.553, 5.217, 9.555], [4.083, 9.208, 5.934], [4.033, 1.857, 17.096], [0.955, 5.347, 11.565], [9.804, 0.37, 7.168], [9.721, 7.384, 9.274], [4.896, 7.964, 5.209], [0.142, 5.61, 7.57], [4.504, 1.344, 7.932], [5.964, 1.122, 10.324], [2.526, 1.316, 12.38], [0.369, 1.413, 7.872], [4.37, 0.25, 5.51], [3.279, 1.562, 13.773], [9.456, 5.36, 5.214], [0.825, 6.891, 12.049], [3.315, 7.041, 8.515], [1.554, 8.298, 11.597], [5.615, -0.083, 14.478], [8.207, 6.273, 7.361], [3.06, 4.377, 6.268], [7.349, 2.369, 6.957], [10.411, 3.512, 18.294], [10.812, 4.815, 24.268], [7.316, 7.622, 24.323], [5.08, 3.39, 17.825], [2.066, 8.773, 23.892], [10.814, 10.065, 24.269], [9.063, 3.522, 23.897], [11.035, 9.841, 16.05], [2.064, 7.303, 22.502], [2.063, 4.779, 22.31], [3.813, 4.815, 24.264], [10.926, 6.098, 20.607], [4.846, 4.88, 16.301], [3.814, 0.94, 22.794], [2.996, 10.059, 17.79], [9.066, 8.772, 23.897], [7.311, 2.372, 24.324], [7.313, 0.936, 22.799], [2.064, 3.523, 23.892], [9.062, 2.052, 22.51], [3.567, 4.572, 18.519], [3.815, 6.189, 22.794], [7.576, 3.842, 19.848], [5.573, 10.028, 22.311], [0.96, 1.807, 17.613], [3.815, 7.625, 24.319], [5.57, 4.78, 22.312], [5.565, 3.523, 23.894], [10.781, 1.086, 20.734], [1.409, 3.279, 19.713], [1.836, 1.162, 19.513], [9.065, 7.302, 22.508], [7.945, 1.072, 12.471], [7.281, 6.012, 20.656], [9.063, 4.776, 22.314], [9.106, 6.707, 20.026], [2.147, 5.209, 20.004], [1.475, 8.707, 17.797], [5.567, 7.304, 22.506], [10.812, 0.937, 22.796], [3.844, 6.104, 20.657], [9.077, 4.972, 18.873], [7.698, 7.413, 18.429], [5.952, 2.779, 19.51], [9.064, 10.027, 22.314], [2.84, 5.808, 16.976], [7.314, 4.813, 24.271], [8.9, 2.483, 19.32], [9.559, 6.484, 14.169], [6.439, 5.045, 18.434], [2.063, 10.028, 22.31], [0.613, 1.408, 15.695], [10.817, 7.625, 24.32], [5.517, 0.049, 20.146], [5.568, 8.773, 23.894], [2.062, 2.052, 22.502], [9.214, 0.002, 20.027], [2.225, 7.009, 18.598], [7.366, 0.619, 20.651], [0.698, 10.028, 19.007], [7.316, 6.187, 22.798], [5.565, 2.054, 22.504], [10.814, 6.188, 22.795], [7.315, 10.063, 24.272], [3.816, 10.066, 24.262], [1.177, 4.896, 17.559], [3.812, 2.375, 24.318], [5.288, 6.923, 12.333], [5.482, 6.74, 19.738], [9.329, 8.579, 20.158], [10.815, 2.375, 24.321], [8.472, 9.899, 18.072], [2.114, 4.067, 14.095], [9.069, 8.673, 13.422], [8.584, 7.211, 13.199], [7.132, 7.087, 14.009], [7.828, 8.246, 16.202], [6.378, 6.307, 16.561], [2.367, 5.252, 14.981], [1.445, 9.092, 13.008], [6.845, 2.749, 16.734], [8.503, 8.473, 17.56], [3.659, 0.88, 20.448], [0.961, 3.198, 14.561], [5.504, 8.594, 20.027], [7.14, 0.378, 14.773], [1.94, 4.565, 12.623], [4.871, 7.056, 17.749], [7.89, 2.72, 14.421], [9.378, 2.912, 16.431], [8.176, 1.204, 13.902], [3.405, 3.195, 14.005], [0.376, 8.259, 14.679], [7.974, 3.293, 15.897], [4.898, 7.141, 14.844], [9.959, 7.888, 17.506], [5.687, 7.575, 13.657], [8.304, 6.758, 11.848], [5.577, 0.107, 18.197], [7.837, 4.813, 15.768]]}, "run_times": ["melt and quench of 2 cells with the learned potential PET-MAD, 64 runs (172 atoms): 2,131 to 17,304 s each on 4 vCPUs (AMD EPYC, Intel Xeon).", "r²SCAN relaxation, 128 runs (172 atoms): 285 to 2,963 s each on 16 vCPUs (AMD EPYC, Intel Xeon).", "HSE06 single point, 4 runs (172 atoms): 396 to 627 s each on 16 vCPUs (AMD EPYC)."]}